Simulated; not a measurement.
{"formula": "YMoN3", "space_group": "Ama2", "property": "band gap", "method": {"name": "HSE06, without phonons or spin–orbit coupling, but for the values that name the coupling", "program": "dft", "known_error": "In our tests on 150 semiconductors to which it gave 1 to 4 eV, HSE06 missed the measured gap by 0.3 eV on average, and was up to about 1 eV too narrow in ionic ones."}, "notes": ["HSE06's band edges were sought on its k-mesh, at points where the ground state's bands lie at or near their edges, and where its own levels pointed to a narrower gap. So a place that symmetry doesn't fix is usually taken from those bands, and is only rough.", "Coordinates of k are in the reciprocal axes of the conventional cell."], "structure": {"cell": {"a": 3.741, "b": 14.45, "c": 5.405}, "sites": [["Y", "4b", 0.25, 0.1676, 0], ["Mo", "4b", 0.25, 0.4114, 0.0508], ["N", "4b", 0.25, 0.0551, 0.6482], ["N", "4b", 0.25, 0.3028, 0.2301], ["N", "4b", 0.25, 0.3852, 0.7298]], "relaxed_in": "r²SCAN", "starting_structure": "a calculated one from the Alexandria database"}, "values": {"band_gap_eV": 1.98, "gap_type": "indirect", "valence_top_at": "near k = (0.3, 0.02, 0.01)", "conduction_bottom_at": "zone-boundary point k = (0, 1, 0)", "least_direct_gap_eV": 2.31, "least_direct_gap_at": "zone-boundary point k = (0, 1, 0)", "band_gap_with_spin_orbit_eV": 1.98}, "ground_state": {"method": "r²SCAN", "program": "dft", "energy_above_hull_meV_per_atom": 34, "band_gap_eV": 1.26, "magnetic_order": "none"}, "notes_on_the_results": {"notes": ["Spin–orbit coupling doesn't change the gap in r²SCAN on this structure, and so is taken not to change HSE06's.", "The remaining notes are on the crystal's structure and ground state.", "The crystal lies 34 meV per atom above another structure of this formula, one from the Materials Project in space group C2/c."]}, "run_times": {"this_property": ["HSE06 single point with band energies (10 atoms, 96 k-points, bands at 1 k-point): 18 s on 16 vCPUs (AMD EPYC).", "r²SCAN+SOC single point with band energies (10 atoms, 80 k-points, with a search for the band edges over many further k-points): 22 s on 16 vCPUs (AMD EPYC).", "Together these used 11 vCPU-minutes.", "Of these, the runs added for a study of the band edges with spin–orbit coupling (methods run: r²SCAN+SOC) used 5.9 vCPU-minutes.", "A calculation may also rest on runs that weren't added for it."]}}